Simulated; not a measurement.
{"formula": "CuMnO2", "space_group": "C2/m", "property": "the elastic constants, and the bulk, shear and Young's moduli, in HSE06+D3", "method": {"name": "small strains in HSE06, starting from the crystal as relaxed in HSE06+D3", "program": "dft", "run_in": "HSE06+D3", "as_run": ["The DFT code strained the relaxed crystal in HSE06+D3. Its stresses aren't corrected for its coarse k-mesh, since r²SCAN may not hold this insulator's state."], "by_quantity": ["bulk modulus: HSE06+D3, Hill's mean"], "in_general": "The crystal is relaxed in HSE06, with D3 dispersion if its ground state is in HSE06+D3 or has layers, chains or molecules, and strained slightly along each independent direction, in its magnetic order. Each cell's atoms are relaxed on a coarse k-mesh, and r²SCAN's change of stress on a fine one corrects for that, except in magnetic, correlated or nearly gapless insulators. The moduli are Hill's means at 0 K. The DFT code relaxes the crystal and each strained cell's atoms, and gives the stresses. Our own scripts combine them and fit the constants."}, "notes": ["The DFT code strained the relaxed crystal in HSE06+D3. Its stresses aren't corrected for its coarse k-mesh, since r²SCAN may not hold this insulator's state."], "caution": "Some of these results are doubtful; see the notes after them.", "structure": {"cell": {"a": 5.559, "b": 2.855, "c": 5.854, "beta": 103.7}, "sites": [["Cu", "2a", 0, 0, 0], ["Mn", "2d", 0, 0.5, 0.5], ["O", "4i", 0.0926, 0, 0.3215]], "relaxed_in": "HSE06+D3", "starting_structure": "a calculated one from the Materials Project"}, "values": {"bulk_modulus_in_HSE06+D3_in_GPa": 135, "shear_modulus_in_HSE06+D3_in_GPa": 46, "Young's_modulus_in_HSE06+D3_in_GPa": 123}, "notes_on_the_results": {"notes": ["Elastic constants in GPa (atoms relaxed under strains of about 1%, x along a and y in the plane of a and b, averaged over magnetic domains): C₁₁ = 142, C₁₂ = 58.1, C₁₃ = 87.5, C₂₂ = 299, C₂₃ = 109, C₃₃ = 416, C₄₄ = 25.3, C₅₅ = 15.1, C₆₆ = 50.1, C₁₅ = 1.4, C₂₅ = 1.3, C₃₅ = 5.0, C₄₆ = −1.8.", "A polycrystal, by Hill's mean: bulk modulus 135 GPa, shear modulus 45.7 GPa, Young's modulus 123 GPa, Poisson's ratio 0.35. The crystal is so anisotropic that the mean is only a rough guide, since Reuss's and Voigt's bounds put the shear modulus between 33.2 and 58.2 GPa."]}, "run_times": {"this_calculation": ["HSE06+D3 relaxation in a fixed cell for the elastic constants, 13 runs (8 atoms, 96 k-points, spin-polarised): from 25 s (2 steps) to 1.8 min (4 steps) on 16 vCPUs, summing to 11 min."]}}